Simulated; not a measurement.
{"series": "ZrO2 with 2n Tb on cation sites and n anion vacancies, in a cell of 32 formula units, stress-free", "what_changes": "the number n", "about": "These values are gathered from the members' own records, and the series may have further members that aren't given here. A pair of members is compared in the methods that have both. The methods disagree on it if two put it in opposite orders, each by more than any stated margin, and it's otherwise too close to tell if one is within that margin. Signs are counted likewise. A percentage is null where the mean size is within the margin. Agreement between methods doesn't show that they're right.", "quantities": [{"quantity": "the monoclinic (P2₁/c) phase's energy over the polar phase's, in meV per formula unit"}, {"quantity": "the tetragonal (P4₂/nmc) phase's energy over the polar phase's, in meV per formula unit"}, {"quantity": "the polar phase's gap, in eV", "methods_and_checks": ["DFT, from structures that the learned potential PET-MAD proposed. Each semilocal functional has its own relaxations, and any other method is a single point on those of r²SCAN+rVV10. The gap counts a defect's level. The nearest checks against measurements follow. The HSE06 gap, against a film of Hf0.5Zr0.5O2: 6% too high on 1 value (mark 10%). This met our marks."], "agreement": {"margin": 0.03, "all methods": {"on_each_pair's_order": {"agree": 3, "disagree": 0, "too_close_to_tell": 3}}, "r²SCAN against r²SCAN+rVV10": {"on_each_pair's_order": {"agree": 4, "disagree": 0, "too_close_to_tell": 2}, "mean_difference": 0.0325, "mean_absolute_difference_as_percent_of_the_mean_size": 0.8}, "PBEsol against r²SCAN+rVV10": {"on_each_pair's_order": {"agree": 3, "disagree": 0, "too_close_to_tell": 3}, "mean_difference": -0.457, "mean_absolute_difference_as_percent_of_the_mean_size": 11.3}, "HSE06 against r²SCAN+rVV10": {"on_each_pair's_order": {"agree": 4, "disagree": 0, "too_close_to_tell": 2}, "mean_difference": 1.1, "mean_absolute_difference_as_percent_of_the_mean_size": 27.4}, "LDA against r²SCAN+rVV10": {"on_each_pair's_order": {"agree": 2, "disagree": 0, "too_close_to_tell": 1}, "mean_difference": -0.46, "mean_absolute_difference_as_percent_of_the_mean_size": 11.3}}}, {"quantity": "the barrier to uniform reversal by the tetragonal structure, in meV per formula unit"}, {"quantity": "the barrier to uniform reversal across the cation planes, in meV per formula unit"}, {"quantity": "the barrier on the lowest free path found, in meV per formula unit"}, {"quantity": "the polarisation that reverses by the tetragonal structure, in μC/cm²", "methods_and_checks": ["DFT, from structures that the learned potential PET-MAD proposed. Each semilocal functional has its own relaxations, and any other method is a single point on those of r²SCAN+rVV10. The nearest checks against measurements follow, for r²SCAN+rVV10. The polarisation by the tetragonal route, against spontaneous ones inferred from Y-doped HfO2 films: 12% off on 3 values (mark 20%). This met our marks. That polarisation, against √3 times the remanent one of (111) HfO2 films with Ce, Y or Zr: 2.1 times as large on 5 values (mark 20%); the changes are 46% off; 2 of 2 go the right way. This missed our marks. A remanent value counts only the part of a film that is polar and switches."]}, {"quantity": "the polarisation that reverses across the cation planes, in μC/cm²", "methods_and_checks": ["DFT, from structures that the learned potential PET-MAD proposed. Each semilocal functional has its own relaxations, and any other method is a single point on those of r²SCAN+rVV10. The nearest checks against measurements follow, for r²SCAN+rVV10. The polarisation by the tetragonal route, against spontaneous ones inferred from Y-doped HfO2 films: 12% off on 3 values (mark 20%). This met our marks. That polarisation, against √3 times the remanent one of (111) HfO2 films with Ce, Y or Zr: 2.1 times as large on 5 values (mark 20%); the changes are 46% off; 2 of 2 go the right way. This missed our marks. A remanent value counts only the part of a film that is polar and switches."], "agreement": {"margin": 0.3, "all methods": {"on_each_pair's_order": {"agree": 1, "disagree": 0}}, "r²SCAN against r²SCAN+rVV10": {"on_each_pair's_order": {"agree": 1, "disagree": 0}, "mean_difference": 1.15, "mean_absolute_difference_as_percent_of_the_mean_size": 1.7}, "PBEsol against r²SCAN+rVV10": {"on_each_pair's_order": {"agree": 1, "disagree": 0}, "mean_difference": -0.3, "mean_absolute_difference_as_percent_of_the_mean_size": 0.4}, "LDA against r²SCAN+rVV10": {"on_each_pair's_order": {"agree": 1, "disagree": 0}, "mean_difference": 0.0, "mean_absolute_difference_as_percent_of_the_mean_size": 0.6}}}]}